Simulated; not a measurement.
{"material": "amorphous La₇₇Lu₂₃ oxide", "nominal_atomic_percent": {"La": 30.8, "Lu": 9.2, "O": 60.0}, "how_its_cells_were_made": "The learned potential PET-MAD-S 1.6 cooled 6 melts of about 100 atoms (starting temperature 4100 to 4500 K) at 89 to 98 K/ps, with its pressure corrected to DFT's, to 45% of their starting temperature, and then to 300 K in a few ps. VASP, in r²SCAN+rVV10 without spin, then relaxed each glass's atoms and volume at 0 K. Springs kept the hot anions from pairing. So fast a quench leaves more disorder than a real glass has, and the composition may really crystallise or unmix.", "cell": "Number 4 of 5. One cell's values scatter about the glass's.", "atoms_in_the_cell": {"La": 31, "Lu": 9, "O": 60}, "structure": {"method": "A learned potential's quench, last relaxed in r²SCAN+rVV10 by our DFT code.", "cubic_cell_side_angstrom": 11.838, "positions_angstrom": {"La": [[11.79, 0.3, 1.72], [10.54, 3.3, 11.2], [11.73, 9.25, 11.12], [0.73, 0.69, 9.2], [6.4, 11.23, 2.93], [2.91, 9.21, 8.5], [11.27, 8.11, 6.39], [7.54, 7.83, 4.67], [3.17, 8.17, 0.26], [9.32, 2.82, 3.76], [9.57, 11.32, 5.02], [2.78, 3.51, 11.06], [9.07, 6.74, 10.93], [1.88, 11.74, 5.11], [6.34, 9.69, 10.93], [6.55, 2.16, 0.42], [3.68, 5.99, 7.54], [6.33, 8.22, 7.91], [8.61, 5.55, 7.62], [5.86, 4.58, 5.1], [9.34, 9.81, 8.48], [8.87, 9.02, 1.54], [7.15, 5.51, 1.93], [8.18, 1.28, 7.98], [1.13, 5.55, 5.21], [3.07, 11.8, 0.55], [10.83, 6.01, 2.38], [0.38, 6.08, 9.09], [3.57, 5.39, 2.52], [5.39, 11.14, 6.32], [11.16, 3.13, 6.94]], "Lu": [[4.19, 0.37, 9.1], [4.02, 2.05, 3.17], [5.61, 6.07, 10.76], [9.08, 11.59, 11.26], [5.51, 3.18, 8.74], [1.15, 9.04, 3.14], [2.75, 2.7, 6.83], [1.1, 3.07, 2.99], [4.05, 8.09, 4.57]], "O": [[5.02, 1.77, 10.58], [5.7, 1.24, 7.76], [8.06, 4.65, 4.31], [10.73, 7.92, 9.23], [10.91, 10.32, 6.8], [2.86, 2.11, 8.93], [5.7, 6.6, 3.6], [4.53, 0.5, 4.57], [3.13, 11.44, 7.23], [4.57, 3.85, 6.95], [5.23, 10.3, 8.76], [7.87, 11.06, 6.68], [7.84, 11.41, 9.58], [11.78, 7.54, 4.14], [2.58, 11.03, 10.1], [8.38, 9.82, 3.66], [10.61, 2.08, 8.98], [5.74, 9.45, 4.54], [5.48, 3.69, 2.9], [1.54, 7.38, 7.31], [6.54, 4.36, 11.71], [10.39, 10.62, 0.86], [1.68, 7.94, 10.27], [0.92, 1.5, 6.76], [2.87, 3.24, 1.59], [8.77, 9.16, 10.85], [7.43, 10.96, 0.77], [4.34, 4.8, 9.54], [1.06, 1.32, 11.5], [3.97, 5.98, 0.36], [4.56, 10.0, 0.49], [6.39, 6.33, 6.57], [2.88, 7.76, 2.64], [9.5, 1.78, 5.94], [1.5, 9.99, 1.14], [11.81, 10.89, 3.79], [9.39, 4.98, 0.87], [4.69, 7.83, 9.78], [4.98, 0.88, 1.67], [10.93, 5.71, 6.84], [2.64, 3.07, 4.62], [7.32, 6.65, 9.32], [10.83, 11.04, 9.9], [2.41, 9.54, 4.72], [8.74, 7.07, 2.85], [2.03, 0.92, 2.82], [6.93, 7.35, 0.33], [7.47, 3.53, 8.05], [8.1, 0.88, 3.47], [4.33, 8.32, 6.8], [1.69, 4.44, 7.31], [3.46, 6.02, 5.14], [0.79, 4.46, 10.75], [8.78, 1.79, 11.62], [9.99, 5.08, 9.58], [8.77, 7.97, 6.8], [10.83, 7.65, 0.78], [11.48, 3.68, 4.59], [11.08, 2.52, 2.03], [1.21, 5.19, 2.82]]}}, "density": {"method": "The volume that VASP's r²SCAN+rVV10 gave after the learned potential's quench.", "known_error": "It was 4% from the measured density (root mean square) in 45 oxide glasses and dense films.", "g_per_cm3": 6.85}, "thermal_conductivity": {"method": "Calculated by the harmonic theory of Allen and Feldman, in r²SCAN+rVV10 without spin, by our plane-wave PAW DFT code. That relaxed the cell's atoms again at its volume, to 0.003 eV/Å, and found its force constants by perturbation theory, at 500 eV and Γ. They were interpolated to 4×4×4 wavevectors, with the long-ranged forces of the Born charges. A mode's diffusivity sums its couplings to the others by the heat flux, and we gave that sum's delta function a Gaussian's standard deviation of 0.78 meV, which is four spacings of the lower half of the modes. The modes have Bose–Einstein statistics, and the structure is frozen at every temperature. Anharmonicity, the long free paths of sound waves, any electrons' heat and a film's interfaces are left out.", "known_error": "It usually reads low, and it failed its check on films. For about 55 bulk oxide glasses at room temperature, it gave a median 0.8 of the measured value, and 0.65 to 1.1 for eight in ten. About a quarter of those were measured as diffusivities, which we multiplied by our own heat capacities. For 19 oxide and nitride films the median was 0.8 too, but that range was 0.5 to 1.6, and it predicted the changes between one laboratory's films no better than assuming none. In–Zn and In–Ga–Zn oxides read 0.45 to 0.75, and no oxide of Hf or Zr could be checked. Other temperatures are nearly unchecked, and the cold values can be much lower still, as Si₃N₄'s was at 100 K.", "at_300_k_w_per_m_k": 0.72, "along_x_y_and_z_at_300_k_w_per_m_k": [0.695, 0.754, 0.711], "by_temperature_w_per_m_k": {"100 K": 0.437, "150 K": 0.563, "200 K": 0.64, "250 K": 0.689, "300 K": 0.72, "400 K": 0.756, "500 K": 0.775, "600 K": 0.785}}, "dielectric_response": {"method": "Perturbation theory in r²SCAN+rVV10 by our DFT code, on a shifted 2×2×2 mesh, with the ions' part from the harmonic modes at Γ. One soft mode can dominate that part in a cell.", "known_error": "These weren't themselves checked against measurements. In 356 oxide cells both constants were a median 2% above those of a method in VASP, whose static constant erred by about 25% against measured oxides. That one was 1.6 to 1.8 times too high for five of nine films with much La or Zr, and only 0.4 to 0.6 of the four highest measured constants, those of Nb₂O₅, SrTa₂O₆, LaLuO₃ and a bismuth borate.", "electronic_dielectric_constant": 4.3, "static_dielectric_constant": 25.2, "mean_born_charges_e": {"La": 4.06, "Lu": 3.58, "O": -2.64}}, "notes_on_the_results": {"remarks": ["One melt gave no relaxation. The relaxation stalled."]}, "run_times": ["r²SCAN+rVV10 relaxation, perturbation theory with a field and Allen–Feldman sums in our DFT code (100 atoms): 783 s on 16 vCPUs (AMD EPYC)."]}